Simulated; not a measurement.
{"formula": "SrCa2As2", "space_group": "P-3m1", "property": "Seebeck coefficient against doping and temperature", "of": {"carriers": "holes"}, "method": {"name": "Boltzmann equation at a constant relaxation time, on r²SCAN's bands with spin–orbit coupling and without rVV10", "program": "The DFT code and BoltzTraP2 26.3.1", "known_error": "In our only tests with gaps over 1 eV in r²SCAN, on three oxides and TiCoSb, whose gaps reach 2.2 eV, it fell short of all 14 measured coefficients, typically by a third."}, "notes": ["BoltzTraP2 interpolated the bands from 130 k-points that symmetry leaves distinct, and misses further points near the edges by about 5 meV.", "Each mass is that of one parabolic band with as many holes and the same conductivity or Seebeck coefficient.", "The values without an axis are for grains of all orientations side by side.", "While one sign of carrier conducts, the coefficient depends on how the relaxation time changes with energy, and not on its length. The second set of values has scattering in proportion to the density of states, which in doped crystals missed measurements by more, nearly always falling short, and sometimes had the wrong sign.", "Doping only moves the Fermi level in the static crystal's bands, which is crude at 10²¹ per cm³. Phonon drag and polarons are left out, and whether the crystal can be so doped or so heated isn't calculated.", "The remaining notes are on the crystal's structure and ground state.", "The gap in r²SCAN+rVV10 is typically 20 to 30% too narrow, by our tests."], "caution": "Some of these results are doubtful; see the notes after them.", "structure": {"cell": {"a": 4.798, "c": 7.574}, "sites": [["Sr", "1a", 0, 0, 0], ["Ca", "2d", "1/3", "2/3", 0.3532], ["As", "2d", "1/3", "2/3", 0.7575]], "relaxed_in": "r²SCAN+rVV10", "starting_structure": "a calculated one from the Alexandria database"}, "values": {"net_doping_per_cm3": [1e+18, 1e+19, 1e+20, 1e+21], "seebeck_coefficient_microvolt_per_K": {"300 K": [524, 328, 149, 56], "600 K": [644, 446, 257, 120], "900 K": [735, 537, 344, 178]}, "seebeck_coefficient_with_scattering_by_density_of_states_microvolt_per_K": {"300 K": [461, 265, 91, -30], "600 K": [563, 365, 173, 12], "900 K": [637, 438, 243, 64]}, "seebeck_coefficient_by_axis_microvolt_per_K": {"a": {"300 K": [561, 365, 187, 97], "600 K": [704, 507, 316, 165], "900 K": [789, 591, 395, 217]}, "c": {"300 K": [513, 317, 135, 16], "600 K": [613, 415, 223, 72], "900 K": [692, 494, 300, 132]}}, "conductivity_over_relaxation_time_1e18_per_ohm_m_s": {"300 K": [0.029, 0.29, 2.5, 12], "600 K": [0.018, 0.17, 1.6, 10], "900 K": [0.011, 0.11, 1.0, 7.8]}, "conductivity_over_relaxation_time_by_axis_1e18_per_ohm_m_s": {"a": {"300 K": [0.0099, 0.099, 1.0, 9.1], "600 K": [0.0089, 0.089, 0.88, 7.7], "900 K": [0.0072, 0.072, 0.71, 6.4]}, "c": {"300 K": [0.068, 0.66, 5.5, 19], "600 K": [0.035, 0.34, 3.1, 15], "900 K": [0.018, 0.18, 1.7, 11]}}, "undoped_seebeck_coefficient_microvolt_per_K": {"900 K": -517}, "undoped_seebeck_coefficient_with_scattering_by_density_of_states_microvolt_per_K": {"900 K": -421}, "undoped_seebeck_coefficient_by_axis_microvolt_per_K": {"a": {"900 K": -690}, "c": {"900 K": -260}}, "undoped_conductivity_over_relaxation_time_1e18_per_ohm_m_s": {"900 K": 9.2e-05}, "undoped_conductivity_over_relaxation_time_by_axis_1e18_per_ohm_m_s": {"a": {"900 K": 8.2e-05}, "c": {"900 K": 0.00011}}, "undoped_carriers_of_each_sign_per_cm3": {"900 K": 2500000000000000.0}, "fermi_level_below_the_valence_band_top_eV": {"300 K": [-0.1, -0.04, 0.04, 0.17], "600 K": [-0.27, -0.15, -0.02, 0.13], "900 K": [-0.48, -0.3, -0.12, 0.08]}, "conductivity_mass_in_electron_masses": {"300 K": [0.97, 0.98, 1.1, 2.3], "600 K": [1.6, 1.6, 1.8, 2.8], "900 K": [2.6, 2.6, 2.7, 3.6]}, "seebeck_mass_in_electron_masses": {"300 K": [1.3, 1.3, 1.3, 1.9], "600 K": [1.6, 1.6, 1.7, 2.3], "900 K": [2.2, 2.2, 2.2, 2.6]}, "highest_power_factor_over_relaxation_time_1e10_W_per_m_K2_s": {"300 K": 5.6, "600 K": 14, "900 K": 25}, "doping_at_that_power_factor_per_cm3": {"300 K": 9e+19, "600 K": 1e+21, "900 K": 1e+21}, "seebeck_coefficient_at_that_power_factor_microvolt_per_K": {"300 K": 157, "600 K": 120, "900 K": 178}, "gap_of_these_bands_eV": 1.87}, "ground_state": {"method": "r²SCAN+rVV10", "program": "dft", "energy_above_hull_meV_per_atom": 0, "magnetic_order": "none"}, "notes_on_the_results": {"notes": ["The bands have a gap of 1.87 eV, against a gap of 1.89 eV without spin–orbit coupling.", "Within 0.3 eV of their top, the valence bands have maxima at Γ (one valley) and at A (one valley, 0.21 eV lower). Valleys with a barrier of under 15 meV between them count as one.", "The undoped values hang on the gap, and the coefficient above all on the assumption that electrons and holes have the same relaxation time. At 900 K they hold only for a perfect crystal, since a real one's defects can outnumber so few carriers. At 900 K the coefficient can be tens of μV/K off, since the sums count no state over 18 kT from the Fermi level. At 300 and 600 K the gap is too wide for the sums to give them.", "The highest power factor is sought among the dopings of 10¹⁷ to 10²¹ per cm³ that give the coefficient the carriers' own sign, and leave the Fermi level within 0.5 eV of the gap. At 600 and 900 K it is still rising at one of those limits."]}, "run_times": {"this_property": ["r²SCAN single point, 2 runs (5 atoms): 5 s (75 k-points) and 8 s (288 k-points) on 4 vCPUs (AMD EPYC).", "r²SCAN single point with band energies, 2 runs (5 atoms, 75 k-points): 7 s (bands at 21 k-points) and 10 s (bands at 68 k-points) on 4 vCPUs (AMD EPYC).", "r²SCAN+SOC single point with band energies, 2 runs (5 atoms, 75 k-points): 10 s (bands at 38 k-points) and 12 s (bands at 26 k-points) on 4 vCPUs (AMD EPYC).", "r²SCAN+SOC single point with band energies (5 atoms, 75 k-points, bands at 106 k-points): 17 s on 16 vCPUs (AMD EPYC).", "BoltzTraP2, band interpolation and Boltzmann transport (5 atoms, 8 bands, 130 irreducible k-points): 6 s on 4 vCPUs (AMD EPYC).", "BoltzTraP2, band interpolation and search for valleys (5 atoms, 8 bands, 130 irreducible k-points): 3 s on 4 vCPUs (AMD EPYC).", "Together these used 8.6 vCPU-minutes."]}}